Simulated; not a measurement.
{"formula": "Sr2Zn3", "space_group": "Cmcm", "property": "electric field gradients and quadrupole couplings", "method": {"name": "r²SCAN", "program": "dft", "known_error": "In our tests on 74 crystals, 83 quadrupole couplings of various elements lay typically 10% from the measured ones, and within 25% four times in five, though small ones can be far off."}, "notes": ["The gradients are for atoms at rest. Vzz is the tensor's principal value of largest size. A coupling is the size of eQVzz/h, for the isotope's tabulated quadrupole moment Q (Stone, IAEA, INDC(NDS)-0833, 2021). A site's number counts its element's sites in the structure's order."], "caution": "Some of these results are doubtful; see the notes after them.", "structure": {"cell": {"a": 4.411, "b": 27.96, "c": 4.491}, "sites": [["Sr", "4c", 0, 0.0681, 0.25], ["Sr", "4c", 0, 0.7983, 0.25], ["Zn", "4c", 0, 0.3847, 0.25], ["Zn", "4c", 0, 0.4768, 0.25], ["Zn", "4c", 0, 0.6628, 0.25]], "relaxed_in": "r²SCAN", "starting_structure": "a calculated one from the Alexandria database"}, "values": {"sites": {"Sr1": {"Vzz_1e21_V_per_m2": -1.82, "asymmetry": 0.26, "isotope": "87Sr", "quadrupole_coupling_size_MHz": 13.4, "highest_NQR_line_MHz": 2.23}, "Sr2": {"Vzz_1e21_V_per_m2": -1.83, "asymmetry": 0.14, "isotope": "87Sr", "quadrupole_coupling_size_MHz": 13.5, "highest_NQR_line_MHz": 2.25}, "Zn1": {"Vzz_1e21_V_per_m2": 6.09, "asymmetry": 0.19, "Vzz_axis": "along a", "isotope": "67Zn", "quadrupole_coupling_size_MHz": 18.0, "highest_NQR_line_MHz": 5.35}, "Zn2": {"Vzz_1e21_V_per_m2": 5.79, "asymmetry": 0.1, "Vzz_axis": "along a", "isotope": "67Zn", "quadrupole_coupling_size_MHz": 17.1, "highest_NQR_line_MHz": 5.12}, "Zn3": {"Vzz_1e21_V_per_m2": 5.23, "asymmetry": 0.54, "Vzz_axis": "along a", "isotope": "67Zn", "quadrupole_coupling_size_MHz": 15.4, "highest_NQR_line_MHz": 4.4}}}, "ground_state": {"method": "r²SCAN", "program": "dft", "energy_above_hull_meV_per_atom": 2, "magnetic_order": "none"}, "notes_on_the_results": {"notes": ["At Sr1 and Sr2, a coarser mesh of k-points may change the gradient by up to a quarter, or by 0.04 × 10²¹ V/m² where it is small."]}, "run_times": {"this_property": ["r²SCAN single point with electric field gradients, 2 runs (10 atoms): 17 s (720 k-points) and 29 s (1,440 k-points) on 16 vCPUs (AMD EPYC)."]}}